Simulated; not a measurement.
{"series": "Ions by the loss of H from RuH₃₋ₙClₙ, in the gas", "what_changes": "the number of H ligands that Cl replaces, n", "about": "These values are gathered from the members' own records, and the series may have further members that aren't given here. A pair of members is compared in the methods that have both. The methods disagree on it if two put it in opposite orders, each by more than any stated margin, and it's otherwise too close to tell if one is within that margin. Signs are counted likewise. A percentage is null where the mean size is within the margin. Agreement between methods doesn't show that they're right.", "quantities": [{"quantity": "the threshold at 0 K of dissociative attachment, with the electron on what is lost, in eV", "methods_and_checks": ["A threshold is the least energy that an electron has to bring for the parts at rest, with no barrier or resonance calculated, and a negative one means that the step gives out energy. Single points in PySCF, in a triple-zeta basis with diffuse functions (quadruple zeta for CCSD(T)), on ωB97X-D3(BJ) structures, with a shared spin–orbit shift and, unless the value is vertical, zero-point energy. A member may never have been made. Each ion has the lowest form that any start reached. Other isomers weren't searched for, and may lie lower. Thresholds of attachment aren't checked against measurements."], "members": [{"member": "e⁻ + RuH3 → RuH2 + H⁻", "ωB97M-V": 1.74, "PBE0-D3(BJ)": 1.84, "r²SCAN-D4": 1.95, "B2GP-PLYP-D3(BJ)": 1.95, "CCSD(T)": 1.85}, {"member": "e⁻ + RuH2Cl → RuHCl + H⁻", "note": "The methods disagree on the spin of RuHCl: the triplet is lower in ωB97M-V, by up to 0.05 eV. The relaxed RuHCl is taken as the quintet in every method. One start of RuH2Cl rearranged or fell apart, and ended 0.3 eV lower in the search's def2-SVP. The values are for the intact form.", "ωB97M-V": 1.8, "PBE0-D3(BJ)": 1.82, "r²SCAN-D4": 1.9, "B2GP-PLYP-D3(BJ)": 1.99, "CCSD(T)": 1.77}, {"member": "e⁻ + RuHCl2 → RuCl2 + H⁻", "ωB97M-V": 1.48, "PBE0-D3(BJ)": 1.66, "r²SCAN-D4": 1.77, "B2GP-PLYP-D3(BJ)": 1.72, "CCSD(T)": 1.57}], "agreement": {"margin": 0.05, "all methods": {"on_each_member's_sign": {"agree": 3, "disagree": 0}, "on_each_pair's_order": {"agree": 2, "disagree": 1}}, "PBE0-D3(BJ) against ωB97M-V": {"on_each_member's_sign": {"agree": 3, "disagree": 0}, "on_each_pair's_order": {"agree": 2, "disagree": 0, "too_close_to_tell": 1}, "mean_difference": 0.1, "mean_absolute_difference_as_percent_of_the_mean_size": 6.0, "mean_absolute_difference_in_changes_between_members_as_percent_of_their_mean_size": 50.0}, "r²SCAN-D4 against ωB97M-V": {"on_each_member's_sign": {"agree": 3, "disagree": 0}, "on_each_pair's_order": {"agree": 2, "disagree": 0, "too_close_to_tell": 1}, "mean_difference": 0.2, "mean_absolute_difference_as_percent_of_the_mean_size": 12.0, "mean_absolute_difference_in_changes_between_members_as_percent_of_their_mean_size": 59.4}, "B2GP-PLYP-D3(BJ) against ωB97M-V": {"on_each_member's_sign": {"agree": 3, "disagree": 0}, "on_each_pair's_order": {"agree": 2, "disagree": 0, "too_close_to_tell": 1}, "mean_difference": 0.213, "mean_absolute_difference_as_percent_of_the_mean_size": 12.7, "mean_absolute_difference_in_changes_between_members_as_percent_of_their_mean_size": 15.6}, "CCSD(T) against ωB97M-V": {"on_each_member's_sign": {"agree": 3, "disagree": 0}, "on_each_pair's_order": {"agree": 2, "disagree": 1}, "mean_difference": 0.0567, "mean_absolute_difference_as_percent_of_the_mean_size": 4.6, "mean_absolute_difference_in_changes_between_members_as_percent_of_their_mean_size": 43.8}}}, {"quantity": "the threshold at 0 K of dissociative ionisation, in eV", "methods_and_checks": ["A threshold is the least energy that an electron has to bring for the parts at rest, with no barrier or resonance calculated, and a negative one means that the step gives out energy. Single points in PySCF, in a triple-zeta basis with diffuse functions (quadruple zeta for CCSD(T)), on ωB97X-D3(BJ) structures, with a shared spin–orbit shift and, unless the value is vertical, zero-point energy. A member may never have been made. Each ion has the lowest form that any start reached. Other isomers weren't searched for, and may lie lower. The check that follows covers only the members that are marked as within it. On 16 measured thresholds of dissociative ionisation (of halomethanes, three hydrides and three carbonyls), ωB97M-V is off by a mean of 0.25 eV (2.1%), which passes the limit of 3% that was set beforehand, as do its trends."], "members": [{"member": "e⁻ + RuH3 → RuH2⁺ (rearranged) + H + 2 e⁻", "note": "RuH2⁺ has 1 new H–H contact at a bonding distance (0.82 Å). So this value isn't comparable with an intact ion's.", "ωB97M-V": 9.82, "PBE0-D3(BJ)": 9.87, "r²SCAN-D4": 10.31, "B2GP-PLYP-D3(BJ)": 9.8, "CCSD(T)": 9.99}, {"member": "e⁻ + RuH2Cl → RuHCl⁺ + H + 2 e⁻", "note": "One start of RuH2Cl rearranged or fell apart, and ended 0.3 eV lower in the search's def2-SVP. The values are for the intact form.", "ωB97M-V": 11.04, "PBE0-D3(BJ)": 10.84, "r²SCAN-D4": 10.94, "B2GP-PLYP-D3(BJ)": 10.93, "CCSD(T)": 10.99}, {"member": "e⁻ + RuHCl2 → RuCl2⁺ + H + 2 e⁻", "ωB97M-V": 12.02, "PBE0-D3(BJ)": 11.89, "r²SCAN-D4": 11.88, "B2GP-PLYP-D3(BJ)": 11.87, "CCSD(T)": 12.07}], "agreement": {"margin": 0.05, "all methods": {"on_each_member's_sign": {"agree": 3, "disagree": 0}, "on_each_pair's_order": {"agree": 3, "disagree": 0}}, "PBE0-D3(BJ) against ωB97M-V": {"on_each_member's_sign": {"agree": 3, "disagree": 0}, "on_each_pair's_order": {"agree": 3, "disagree": 0}, "mean_difference": -0.0933, "mean_absolute_difference_as_percent_of_the_mean_size": 1.2, "mean_absolute_difference_in_changes_between_members_as_percent_of_their_mean_size": 11.4}, "r²SCAN-D4 against ωB97M-V": {"on_each_member's_sign": {"agree": 3, "disagree": 0}, "on_each_pair's_order": {"agree": 3, "disagree": 0}, "mean_difference": 0.0833, "mean_absolute_difference_as_percent_of_the_mean_size": 2.2, "mean_absolute_difference_in_changes_between_members_as_percent_of_their_mean_size": 28.6}, "B2GP-PLYP-D3(BJ) against ωB97M-V": {"on_each_member's_sign": {"agree": 3, "disagree": 0}, "on_each_pair's_order": {"agree": 3, "disagree": 0}, "mean_difference": -0.0933, "mean_absolute_difference_as_percent_of_the_mean_size": 0.9, "mean_absolute_difference_in_changes_between_members_as_percent_of_their_mean_size": 5.9}, "CCSD(T) against ωB97M-V": {"on_each_member's_sign": {"agree": 3, "disagree": 0}, "on_each_pair's_order": {"agree": 3, "disagree": 0}, "mean_difference": 0.0567, "mean_absolute_difference_as_percent_of_the_mean_size": 0.8, "mean_absolute_difference_in_changes_between_members_as_percent_of_their_mean_size": 10.0}}}, {"quantity": "the threshold at 0 K of dissociative attachment, with the electron on what remains, in eV", "methods_and_checks": ["A threshold is the least energy that an electron has to bring for the parts at rest, with no barrier or resonance calculated, and a negative one means that the step gives out energy. Single points in PySCF, in a triple-zeta basis with diffuse functions (quadruple zeta for CCSD(T)), on ωB97X-D3(BJ) structures, with a shared spin–orbit shift and, unless the value is vertical, zero-point energy. A member may never have been made. Each ion has the lowest form that any start reached. Other isomers weren't searched for, and may lie lower. Thresholds of attachment aren't checked against measurements."], "members": [{"member": "e⁻ + RuH3 → RuH2⁻ + H", "ωB97M-V": 1.45, "PBE0-D3(BJ)": 1.55, "r²SCAN-D4": 1.77, "B2GP-PLYP-D3(BJ)": 1.47, "CCSD(T)": 1.5}, {"member": "e⁻ + RuH2Cl → RuHCl⁻ + H", "note": "One start of RuH2Cl rearranged or fell apart, and ended 0.3 eV lower in the search's def2-SVP. The values are for the intact form.", "ωB97M-V": 0.21, "PBE0-D3(BJ)": 0.3, "r²SCAN-D4": 0.49, "B2GP-PLYP-D3(BJ)": 0.2, "CCSD(T)": 0.22}, {"member": "e⁻ + RuHCl2 → RuCl2⁻ + H", "ωB97M-V": -0.49, "PBE0-D3(BJ)": -0.24, "r²SCAN-D4": -0.02, "B2GP-PLYP-D3(BJ)": -0.45, "CCSD(T)": -0.36}], "agreement": {"margin": 0.05, "all methods": {"on_each_member's_sign": {"agree": 2, "disagree": 0, "too_close_to_tell": 1}, "on_each_pair's_order": {"agree": 3, "disagree": 0}}, "PBE0-D3(BJ) against ωB97M-V": {"on_each_member's_sign": {"agree": 3, "disagree": 0}, "on_each_pair's_order": {"agree": 3, "disagree": 0}, "mean_difference": 0.147, "mean_absolute_difference_as_percent_of_the_mean_size": 20.5, "mean_absolute_difference_in_changes_between_members_as_percent_of_their_mean_size": 8.2}, "r²SCAN-D4 against ωB97M-V": {"on_each_member's_sign": {"agree": 2, "disagree": 0, "too_close_to_tell": 1}, "on_each_pair's_order": {"agree": 3, "disagree": 0}, "mean_difference": 0.357, "mean_absolute_difference_as_percent_of_the_mean_size": 49.8, "mean_absolute_difference_in_changes_between_members_as_percent_of_their_mean_size": 9.8}, "B2GP-PLYP-D3(BJ) against ωB97M-V": {"on_each_member's_sign": {"agree": 3, "disagree": 0}, "on_each_pair's_order": {"agree": 3, "disagree": 0}, "mean_difference": 0.0167, "mean_absolute_difference_as_percent_of_the_mean_size": 3.3, "mean_absolute_difference_in_changes_between_members_as_percent_of_their_mean_size": 2.6}, "CCSD(T) against ωB97M-V": {"on_each_member's_sign": {"agree": 3, "disagree": 0}, "on_each_pair's_order": {"agree": 3, "disagree": 0}, "mean_difference": 0.0633, "mean_absolute_difference_as_percent_of_the_mean_size": 8.8, "mean_absolute_difference_in_changes_between_members_as_percent_of_their_mean_size": 6.2}}}]}